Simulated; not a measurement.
{"formula": "TaW7", "space_group": "R-3m", "property": "pair of antisites", "of": {"defect": "Ta and W on each other's sites", "charge": 0}, "method": {"name": "r²SCAN supercell, relaxed in a fixed cell", "program": "dft", "known_error": "It wasn't checked against measurement; in our tests larger cells changed it by up to 0.52 eV, and may change it by more where the two atoms aren't neighbours or leave their sites."}, "notes": ["Two nearby atoms of unlike elements, from among Ta and W, were exchanged in a supercell of 64 atoms that repeats every 11.0 Å, and all atoms were relaxed in the fixed cell.", "An element's sites are numbered in the order in which the structure lists them.", "The values leave out spin–orbit coupling."], "structure": {"cell": {"a": 8.995, "c": 11.027}, "sites": [["Ta", "6c", 0, 0, 0.1264], ["W", "6c", 0, 0, 0.3764], ["W", "18h", 0.1659, 0.8341, 0.4579], ["W", "18h", 0.166, 0.834, 0.708]], "relaxed_in": "r²SCAN", "starting_structure": "a calculated one from the Alexandria database"}, "values": {"energy_to_exchange_two_nearby_atoms_eV": -0.03}, "ground_state": {"method": "r²SCAN", "program": "dft", "energy_above_hull_meV_per_atom": 5, "magnetic_order": "none"}, "notes_on_the_results": {"notes": ["The cheapest pair is Ta–W2 (2.76 Å), whose exchange takes −0.03 eV. Since that is below zero, the crystal is lower with some atoms exchanged than in this order.", "The mean distance to the atoms that were nearest to each site goes from 2.77 to 2.75 Å with W on Ta's site (2 Ta and 6 W) and from 2.75 to 2.77 Å with Ta on W2's site (8 W).", "A learned potential (PET-OMat) gave DFT its first guesses, and found no other low minimum by pushing the atoms around this pair, leaving aside any in which it goes back. Also relaxed: Ta–W3 (2.77 Å), at the same energy; Ta–W1 (2.76 Å), 0.01 eV higher; Ta–W3 (3.17 Å), 0.06 eV higher."]}, "run_times": {"this_property": ["The learned potential PET-OMat, relaxations of a supercell with an antisite pair (64 atoms, 4 defect positions): 21 s on 16 vCPUs (AMD EPYC).", "r²SCAN relaxation in a fixed cell, 5 runs (64 atoms, 3×3×3 k-mesh, 4 steps): 59 s to 2.8 min each on 16 vCPUs (Intel Xeon), summing to 8.9 min.", "r²SCAN single point, 13 runs: from 41 s (16 atoms, 700 k-points) to 9.5 min (64 atoms, 175 k-points) on 16 vCPUs, summing to 37 min.", "r²SCAN single point (16 atoms, 108 k-points): 20 s on 4 vCPUs (Intel Xeon).", "Together these used 12 vCPU-hours.", "Its runs, timed or not, include those on the perfect crystal."]}}